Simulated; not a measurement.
{"formula": "Y4ScSb5", "space_group": "I4/m", "property": "relaxed structure and formation energy", "method": {"name": "r²SCAN+rVV10", "program": "dft"}, "notes": ["A learned potential took the relaxation's first steps, and DFT finished it. No distortion of lower symmetry was looked for, except any that an order of spins or orbitals brings, so the crystal may be unstable against one.", "The values with spin–orbit coupling rest on a further run, with no atom moved. All the others leave it out.", "The hull is built from a list of measured and predicted phases of these elements, in the same method. Most of those were relaxed by a learned potential and then loosely by DFT, which in a few left the potential's cell as it was.", "In our tests the cohesive energies of 22 transition metals missed by 0.4 eV per atom on average, and a compound carries its elements' errors in proportion.", "The states at the Fermi level are averaged over about 0.1 eV.", "A label such as Sb1 counts that element's sites, in the structure's order.", "The formation energy is relative to hcp Y (ferromagnetic in r²SCAN+rVV10, unlike the real metal; the moments lower that metal by about 40 meV per Y atom), hcp Sc (ferromagnetic in r²SCAN+rVV10, unlike the real metal; the moments lower that metal by about 40 meV per Sc atom) and rhombohedral Sb.", "Our list of phases has no other structure of this formula, so none was compared."], "structure": {"cell": {"a": 9.674, "c": 6.137}, "sites": [["Y", "8h", 0.1993, 0.4032, 0], ["Sc", "2a", 0, 0, 0], ["Sb", "2b", 0, 0, 0.5], ["Sb", "8h", 0.0981, 0.7081, 0]], "relaxed_in": "r²SCAN+rVV10", "before_relaxation": {"source": "a calculated one from the Alexandria database", "space_group": "I4/m", "cell": {"a": 9.719, "c": 6.161}, "sites": [["Y", "8h", 0.199, 0.4036, 0], ["Sc", "2a", 0, 0, 0], ["Sb", "2b", 0, 0, 0.5], ["Sb", "8h", 0.0983, 0.7084, 0]]}}, "values": {"formation_energy_eV_per_atom": -1.335, "energy_above_hull_meV_per_atom": 15, "cohesive_energy_eV_per_atom": 4.89, "band_gap_eV": 0.0, "states_at_fermi_level_per_eV_per_atom": 0.12, "unenhanced_sommerfeld_coefficient_mJ_per_K2_per_mol_of_atoms": 0.29, "density_g_per_cm3": 5.84, "volume_Å3_per_atom": 28.71, "magnetic_order": "none", "formation_energy_with_spin_orbit_eV_per_atom": -1.337, "band_gap_with_spin_orbit_eV": 0.0, "states_at_fermi_level_with_spin_orbit_per_eV_per_atom": 0.12, "dimensions_of_bonding": 3, "is_polar": false, "nearest_neighbours_Å": {"Sc–Sb": 2.98, "Y–Sb": 3.06}, "neighbours": {"Y": "6 Sb at 3.06 to 3.11 Å [octahedron]", "Sc": "6 Sb (4 at 2.98 and 2 at 3.07 Å) [octahedron]", "Sb1": "4 Y at 3.06 Å and 2 Sc at 3.07 Å", "Sb2": "1 Sc at 2.98 Å and 5 Y (3 at 3.07, 1 at 3.08 and 1 at 3.11 Å)"}, "lowest_mixture_of_other_formulas": [{"formula": "YSb", "space_group": "Fm-3m", "share_of_atoms": 0.8, "formation_energy_eV_per_atom": -1.405, "structure_is_from": "the Materials Project"}, {"formula": "ScSb", "space_group": "Fm-3m", "share_of_atoms": 0.2, "formation_energy_eV_per_atom": -1.13, "structure_is_from": "the Materials Project"}], "energy_above_that_mixture_meV_per_atom": 15}, "notes_on_the_results": {"notes": ["No lower state came from starting with parallel spins.", "Its electrons could fill whole bands, but these overlap the next by at least 1.01 eV."], "on_the_method": {"known_error": "On compounds with a large volume per atom in our tests, it missed measured formation enthalpies by 0.06 eV per atom and volumes by 1.7% on average. Its competing phases and elements may have used any of our builds. Put on one zero, their energies agreed within 0.13 meV per atom in nine of ten, but about one magnetic run in fifty ended in another state."}}, "run_times": {"relaxation_and_ground_state": ["The learned potential PET-MAD, first guess at the structure, which DFT may not use (10 atoms): 10 s on 4 vCPUs (AMD EPYC).", "r²SCAN+rVV10 single point, 4 runs (10 atoms): from 8 s (108 k-points, light settings) to 18 s (108 k-points, spin-polarised, light settings) on 4 vCPUs (AMD EPYC), summing to 50 s.", "r²SCAN+rVV10 single point (10 atoms, 320 k-points): 8 s on 16 vCPUs (AMD EPYC).", "r²SCAN+rVV10 relaxation (10 atoms, 160 k-points, 4 steps): 10 s on 16 vCPUs (AMD EPYC).", "r²SCAN+rVV10 single point with band energies (10 atoms, 160 k-points, bands at 112 k-points): 12 s on 16 vCPUs (AMD EPYC).", "r²SCAN+rVV10 single point with density of states (10 atoms, 81 k-points, 648-point k-mesh for the density of states): 11 s on 16 vCPUs (AMD EPYC).", "r²SCAN+rVV10+SOC single point with density of states (10 atoms, 81 k-points, 648-point k-mesh for the density of states): 28 s on 16 vCPUs (AMD EPYC).", "Together these used 22 vCPU-minutes."]}}